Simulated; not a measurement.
{"material": "amorphous As₄₆Sb₁₈Se₃₆", "family": "selector and phase-change alloys", "design": {"base": "As", "second": "Sb", "second_percent": 18, "third": "Se", "third_percent": 36, "fourth": null, "fourth_percent": 0}, "nominal_atomic_percent": {"As": 46.0, "Sb": 18.0, "Se": 36.0}, "method": "One cell of this glass, which learned potentials quenched from the melt and DFT then relaxed. One cell's values scatter about the glass's. The melts were cooled under a load, which was chosen to bring six trial glasses near their measured densities. So fast a quench leaves more disorder than a real glass has, and the composition may really crystallise or unmix. VASP then calculated the cells in r²SCAN+rVV10 at one k-point, without spin. A cell counts as relaxed if no force is over 0.15 eV/Å. A learned potential proposes how the ions follow a strain or a field, and directions in which it slides are pinned. That can leave one cell's modulus a fifth too high. The moduli are Voigt's averages, an upper bound. Neighbours are counted within 0.4 Å of the sum of their covalent radii but not across four-membered rings, and their means are over the atoms. The mean bond length averages each kind of bond's median. The formation energy is from the elements' crystals and molecules, whose runs had their own cutoff and k-meshes, with no correction. The electrons' responses are plain r²SCAN's. The spectrum is of independent electrons on a finer mesh, with the empty bands raised by HSE06's shift. Tauc's line is fitted where α is 100,000 to 400,000 per cm. The index is at 1550 nm, from that spectrum alone. The index leaves out the defects' absorption, below the Tauc gap or under 0.25 eV in r²SCAN. A nearly gapless cell's index can be a fifth from the others'.", "check_against_measurements": {"summary": "Against measurements on chalcogenide films and glasses, this method's mean error, and its root-mean-square error in a change, were: density 3% low and 4% (32 cases, and 1 with no value); Young's modulus 14% low and 20% (32 cases); index 7% high and 11% (18 cases); dielectric constant κ 4% high and 24% (8 cases, and 2 with no value); Tauc gap 22% low and 29% (27 cases). Over amorphous materials of all sorts, they were 1% high and 2% for 50 bond lengths, and 1% high and 13% for 53 coordination numbers. Between like materials the Tauc gap did no better than predicting no change. There were too few cases to judge dielectric constant κ. No formation energy or thermal conductivity was compared.", "properties": {"density": {"bar": "met", "least_change_taken_as_resolved": "10%"}, "Young's modulus": {"bar": "missed, with an error in a change of 20%, against a bar of 13% and 44% for predicting no change", "least_change_taken_as_resolved": "22%"}, "refractive index": {"bar": "missed, with an error in a change of 11%, against a bar of 3.5% and 22% for predicting no change", "least_change_taken_as_resolved": "13%"}, "mean bond length": {"bar": "missed, with an error in a change of 2.7% among films, against a bar of 2% and 22% for predicting no change", "least_change_taken_as_resolved": "4%"}, "mean coordination number": {"bar": "missed, with an error in a change of 13% (15% among films), against a bar of 10% and 69% for predicting no change", "least_change_taken_as_resolved": "17%"}}, "failed": {"Tauc gap, between like materials": "an error in a change of 29%, against a bar of 9% and 24% for predicting no change"}}, "atoms_in_the_cell": {"As": 46, "Sb": 18, "Se": 36}, "density_g_per_cm3": 4.908, "youngs_modulus_gpa": 20.165, "mean_coordination": 2.78, "mean_bond_length_angstrom": 2.55, "formation_energy_ev_per_atom": -0.009, "static_dielectric_constant": 21.381, "refractive_index": 3.547, "tauc_gap_ev": 0.961, "bulk_modulus_gpa": 17.456, "shear_modulus_gpa": 7.711, "electronic_dielectric_constant": 11.638, "hse06_gap_between_levels_at_gamma_ev": 1.23, "failures": [], "structure_from_the_learned_potential": {"cubic_cell_side_angstrom": 14.208, "positions_angstrom": {"As": [[6.448, 1.362, 12.906], [1.499, 4.576, 1.084], [0.219, 7.835, 13.949], [11.998, 11.427, 4.83], [8.471, 4.125, 13.676], [6.261, 8.207, 10.979], [1.872, 3.186, 13.248], [6.208, 9.604, 7.585], [7.155, 0.994, 6.082], [0.433, 10.357, 11.016], [7.185, 6.551, 9.376], [10.654, 13.092, 6.024], [11.844, 9.709, 6.608], [6.758, 2.774, 0.738], [14.143, 9.07, 1.892], [11.014, 6.541, 8.782], [11.193, 10.5, 9.87], [8.696, 11.82, 6.945], [14.202, 11.318, 13.295], [8.974, 2.659, 5.867], [2.841, 1.556, 0.662], [5.061, 9.855, 5.374], [3.469, 9.15, 9.334], [7.001, 1.197, 8.551], [12.518, 9.038, 11.311], [1.953, 2.385, 7.681], [5.767, 3.3, 8.957], [0.276, 2.519, 5.861], [13.651, 6.756, 2.642], [3.608, 3.583, 1.937], [5.886, 7.159, 7.388], [13.149, 7.681, 9.367], [0.228, 4.887, 5.016], [13.589, 8.488, 5.359], [12.416, 13.415, 7.767], [3.713, 6.78, 8.495], [8.021, 2.766, 11.6], [8.555, 9.282, 6.773], [8.426, 9.445, 10.923], [11.733, 7.497, 3.994], [13.718, 5.998, 11.107], [9.074, 8.127, 8.982], [10.888, 12.196, 11.617], [0.048, 6.597, 6.826], [8.415, 3.488, 3.599], [13.033, 11.08, 8.317]], "Sb": [[10.14, 1.284, 12.217], [2.483, 7.562, 6.204], [7.823, 12.001, 4.374], [10.688, 12.023, 1.148], [10.92, 4.073, 2.894], [9.135, 8.223, 13.333], [2.502, 9.194, 2.535], [8.134, 5.928, 4.623], [7.634, 11.933, 12.366], [2.389, 13.954, 7.276], [3.659, 13.079, 3.4], [11.06, 5.379, 11.215], [6.009, 6.916, 1.558], [13.752, 2.235, 9.706], [3.668, 10.518, 0.049], [12.937, 1.151, 1.325], [4.17, 3.683, 6.793], [3.964, 0.1, 10.969]], "Se": [[11.153, 2.96, 10.214], [11.441, 9.928, 14.109], [8.533, 6.668, 1.762], [2.51, 5.131, 4.561], [2.07, 12.5, 13.662], [1.144, 1.439, 2.385], [0.733, 4.528, 9.692], [14.011, 2.262, 12.715], [12.757, 6.248, 0.426], [1.793, 11.4, 3.762], [5.166, 12.268, 5.488], [10.538, 3.161, 0.139], [4.131, 2.758, 10.588], [2.043, 8.598, 11.306], [8.026, 14.1, 14.012], [5.176, 11.696, 11.893], [1.806, 13.363, 9.714], [5.104, 4.494, 0.223], [10.159, 10.654, 3.419], [11.895, 1.805, 3.673], [13.047, 12.796, 1.923], [5.526, 6.09, 3.954], [5.145, 12.043, 1.561], [9.933, 13.781, 10.095], [7.633, 10.139, 0.108], [12.583, 2.665, 7.268], [2.078, 9.943, 7.596], [7.009, 9.552, 3.978], [13.106, 13.123, 12.047], [5.327, 13.735, 8.79], [5.162, 1.901, 5.14], [11.217, 5.541, 5.261], [7.895, 4.492, 6.948], [0.008, 13.443, 6.135], [2.331, 6.658, 0.185], [6.909, 6.698, 12.718]]}}, "structure_relaxed_by_dft": {"cubic_cell_side_angstrom": 14.21, "positions_angstrom": {"As": [[6.374, 1.587, 12.952], [1.342, 4.657, 0.979], [14.133, 8.021, 14.013], [12.055, 11.201, 4.835], [8.606, 4.313, 13.582], [6.311, 8.283, 11.018], [1.736, 3.394, 13.109], [6.293, 9.553, 7.575], [7.364, 1.019, 6.1], [0.376, 10.445, 11.068], [7.246, 6.579, 9.48], [10.726, 12.959, 5.955], [11.827, 9.56, 6.68], [6.752, 3.188, 0.652], [13.983, 9.058, 2.069], [11.133, 6.596, 8.686], [11.133, 10.556, 9.949], [8.761, 11.755, 6.935], [14.187, 11.407, 13.339], [9.124, 2.795, 5.964], [2.765, 1.672, 0.452], [5.108, 9.781, 5.386], [3.534, 9.33, 9.522], [6.976, 1.423, 8.529], [12.491, 9.082, 11.363], [1.809, 2.06, 7.674], [5.639, 3.549, 8.823], [0.24, 2.33, 5.778], [13.56, 6.67, 2.638], [3.513, 3.69, 1.779], [5.878, 7.116, 7.494], [13.231, 7.723, 9.445], [0.366, 4.799, 5.164], [13.613, 8.291, 5.486], [12.422, 13.328, 7.756], [3.75, 6.948, 8.736], [7.96, 2.909, 11.541], [8.65, 9.215, 6.734], [8.457, 9.601, 10.783], [11.772, 7.125, 4.276], [13.721, 5.931, 11.162], [9.148, 8.11, 8.959], [10.916, 12.332, 11.644], [0.111, 6.45, 7.0], [8.614, 3.467, 3.623], [12.998, 10.964, 8.331]], "Sb": [[10.051, 1.343, 12.041], [2.487, 7.621, 6.469], [7.88, 11.903, 4.342], [10.644, 12.051, 1.341], [11.09, 3.967, 2.79], [9.222, 8.471, 13.27], [2.407, 9.111, 2.481], [8.225, 5.973, 4.468], [7.583, 12.08, 12.349], [2.347, 13.682, 7.23], [3.59, 12.984, 3.516], [11.049, 5.488, 11.117], [6.151, 7.225, 1.491], [13.619, 2.215, 10.03], [3.548, 10.528, 0.07], [12.975, 0.875, 1.203], [4.025, 3.085, 6.681], [4.013, 0.096, 10.926]], "Se": [[11.046, 3.076, 10.076], [11.397, 10.194, 13.936], [8.663, 6.844, 1.671], [2.988, 4.892, 5.254], [2.059, 12.592, 13.639], [1.139, 1.386, 2.237], [0.487, 4.477, 9.52], [13.651, 2.903, 12.754], [12.481, 6.415, 0.445], [1.839, 11.214, 3.965], [5.306, 12.201, 5.483], [10.177, 2.801, 0.377], [4.132, 2.914, 10.475], [1.977, 8.648, 11.341], [7.905, 14.204, 13.962], [5.134, 11.805, 11.839], [1.906, 13.159, 9.723], [4.949, 4.737, 0.1], [10.235, 10.396, 3.388], [11.841, 1.579, 3.444], [13.055, 12.639, 2.133], [5.716, 6.079, 3.791], [5.032, 12.005, 1.61], [9.925, 13.846, 9.983], [7.671, 10.306, 0.138], [12.605, 2.284, 7.235], [2.133, 9.999, 7.686], [7.02, 9.458, 3.931], [13.184, 13.229, 12.017], [5.318, 13.922, 8.682], [5.399, 1.763, 4.912], [11.856, 4.967, 5.375], [7.908, 4.653, 6.86], [0.006, 13.183, 6.109], [2.067, 6.765, 0.065], [6.98, 6.826, 12.797]]}}, "run_times": ["melt and quench on a learned NEP in LAMMPS, and an anneal on PET-MAD-S 1.6, 6 runs (100 atoms): 1,048 to 1,310 s each on 4 vCPUs (AMD EPYC).", "r²SCAN+rVV10 relaxation in VASP, 6 runs (100 atoms): 766 to 1,375 s each on 16 vCPUs (AMD EPYC).", "r²SCAN response to a field in VASP, 3 runs (100 atoms): 1,735 to 6,197 s each on 16 vCPUs (AMD EPYC).", "r²SCAN+rVV10 force constants in VASP, 2 runs (100 atoms): 718 to 788 s each on 16 vCPUs (AMD EPYC).", "r²SCAN+rVV10 elastic constants in VASP, 5 runs (100 atoms): 767 to 1,532 s each on 16 vCPUs (AMD EPYC).", "HSE06 levels in VASP, 4 runs (100 atoms): 147 to 307 s each on 16 vCPUs (AMD EPYC, Intel Xeon).", "r²SCAN optical spectrum in VASP, 4 runs (100 atoms): 512 to 908 s each on 16 vCPUs (AMD EPYC).", "r²SCAN response to a field in VASP, with no result: 93 s on 16 vCPUs (AMD EPYC).", "r²SCAN+rVV10 elastic constants in VASP, with no result: 1,088 s on 16 vCPUs (AMD EPYC)."]}